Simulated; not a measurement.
{"material": "amorphous SiO₂", "defect": "Pd in place of Si", "method": "These results are calculated by density functional theory, in the hybrid HSE06 unless a key names another functional. The film is modelled by 6 periodic cells, with no surface, which were chosen from 12 for a low energy, a wide gap and few dangling bonds. First the learned potential PET-MAD-S 1.6 quenched them from the melt at about 80 K/ps, with springs to keep hot anions from pairing. r²SCAN then aged each by keeping whichever of over 100 local disturbances lowered it, and r²SCAN+rVV10 relaxed it to zero stress. Plain r²SCAN then relaxed its atoms once more. Each site is a random Si atom of a cell. The film only relaxes about the defect, and isn't melted or annealed with it, so an impurity that was there during growth may be bonded otherwise. Our plane-wave PAW DFT code relaxed each charge at fixed volume and spin, first in r²SCAN (500 eV) from distorted starts and from the neighbouring charges' structures, and then in HSE06 (450 eV) from the best of those, at the k-point (¼, ¼, ¼), with Γ too for the band edges. Spin–orbit coupling and zero-point motion are left out. Charged cells have Kumagai and Oba's correction, and vertical levels that of Gake et al., both in our own code, with the film's dielectric constants from perturbation theory in r²SCAN, at Γ in one to three of its cells.", "known_error": "In our tests, mostly on vacancies, H and main-group guests in oxides and nitrides, a site's thermodynamic level in HSE06 moved by 0.05 eV in VASP at the same structures (root mean square), by 0.2 in a cell four times as large, and by 0.2 with 60% more starts, which moved a mean of six sites by 0.1. Most hardly moved, and a few by 1 eV or more. Those starts moved HSE06's vertical levels by 0.4 eV, and formation energies in both HSE06 and r²SCAN by 0.2, apart from two sites in Si₃N₄. Where we compared them, HSE06's gaps of such cells lay from about 1.5 eV under measured ones (SiO₂ and AlN) to about 1 over (Nb₂O₅), so whether a level near an edge is in a real film's gap isn't settled.", "check_against_measurements": "In HSE06, eleven vertical levels in amorphous oxides were 0.9 eV from measured absorption, photoemission and detrapping energies (root mean square), which misses our bar of 0.6, though an absorption also has the attraction that these leave out. The error in a change was 1.2 eV, against 2.1 for predicting none. HSE06's thermodynamic levels in two silicate glasses failed against redox potentials in melts: under 80% of pairs were in order, and changes were worse than predicting none. A melt compensates each charge and these cells don't, and the errors follow the defect's charge, by about 1 eV for each unit.", "warnings": ["Some of these results are doubtful; see the notes after them."], "definitions": "A level is the Fermi level at which two relaxed charges are equal in energy, whatever barrier lies between them. A vertical level keeps the atoms of its first charge, and has no attraction between electron and hole. Each method's edges are its own highest filled and lowest empty levels of the same cell with nothing added. They can be tail states, and they and the film's own traps can lie on the miscoordinated atoms that a fast quench leaves. U is the level at which a charge gains an electron less that at which it loses one. It is given only at sites where every carrier is on or beside the defect, and the spin on the Pd changes in both steps with no bond between anions made or broken, so its mean needn't be the difference of the mean levels. A carrier counts as spread if under about half of it lies in a sphere of 15 atoms' volume. So small a cell can't hold a shallow, hydrogen-like state. A state with no unpaired electron is spin-restricted. Each method has its own state of each charge, which is the lowest that it found, except that one with a spread carrier has to be 0.7 eV lower to count, and one with a carrier trapped elsewhere 0.5 eV. Charges that weren't tried can be lower, as the film itself can trap further carriers. A bond is any contact within 0.45 Å of the covalent radii's sum that no third atom bridges at over 80°. Formation energies have the Fermi level at the method's own valence edge, and exchange atoms with fcc Pd and Si. They leave out what the glass itself gained, where undoing the defect shows a gain. If the Pd held all the change, its formal valence would be the charge plus 4. An atom's spin or share is that in its Voronoi cell.", "charges_tried": ["+1", "0", "−1", "−2"], "charges_left_out_as_too_large_for_the_cell": ["−3", "−4"], "site": "1 of 6", "place_angstrom": [6.57, 1.88, 0.26], "bonds_of_the_Si_that_was_there_in_r2scan": "O at 1.60, O at 1.61, O at 1.61, O at 1.62 Å", "the_host_cells_atoms_by_number_of_bonds_in_r2scan": {"O": {"2": 72}, "Si": {"4": 36}}, "structure_before_relaxing_made_from_the_r2scan_host": {"lattice_angstrom": [[11.376, -0.183, 0.083], [-0.183, 11.779, 0.377], [0.083, 0.377, 11.96]], "positions_angstrom": {"O1": [1.97, 9.82, 11.91], "O2": [2.3, 9.64, 4.19], "O3": [10.48, 2.21, 10.49], "O4": [1.3, 4.61, 3.98], "O5": [5.87, 3.27, 6.01], "O6": [4.55, 8.43, 3.78], "O7": [4.61, 11.02, 4.01], "O8": [11.03, 9.3, 10.87], "O9": [1.16, 7.24, 3.78], "O10": [1.61, 10.75, 9.49], "O11": [3.93, 6.27, 11.7], "O12": [4.97, 10.13, 6.44], "O13": [10.45, 5.49, 7.13], "O14": [9.49, 6.19, 12.12], "O15": [6.29, 6.56, 4.25], "O16": [8.74, 8.62, 4.32], "O17": [3.85, 6.69, 9.14], "O18": [0.23, 9.35, 2.57], "O19": [5.28, 1.68, 1.22], "O20": [6.49, 10.69, 10.13], "O21": [9.2, 9.83, 6.56], "O22": [8.81, 4.47, 2.39], "O23": [4.32, 10.02, 8.95], "O24": [0.41, 2.1, 4.07], "O25": [6.4, 5.69, 6.76], "O26": [2.71, 11.08, 7.15], "O27": [5.01, 6.68, 1.91], "O28": [6.47, 3.86, 8.61], "O29": [10.86, 10.85, 0.69], "O30": [0.01, 9.15, 5.22], "O31": [6.12, 5.9, 10.27], "O32": [1.33, 6.48, 8.06], "O33": [1.57, 1.25, 7.79], "O34": [4.58, 4.18, 1.63], "O35": [8.68, 10.7, 11.4], "O36": [2.53, 0.57, 12.23], "O37": [7.26, 2.81, 3.79], "O38": [0.4, 1.68, 1.44], "O39": [8.39, 0.94, 9.36], "O40": [8.34, 3.88, 6.79], "O41": [9.13, 7.06, 2.36], "O42": [0.98, 3.34, 6.29], "O43": [11.14, 4.56, 11.08], "O44": [3.51, 9.99, 1.9], "O45": [5.22, 8.38, 10.73], "O46": [10.27, 3.97, 5.01], "O47": [10.62, 11.44, 3.35], "O48": [2.98, 8.46, 7.41], "O49": [6.85, 8.41, 2.46], "O50": [8.49, 4.7, 10.19], "O51": [8.59, 6.02, 5.35], "O52": [1.84, 8.19, 9.87], "O53": [10.85, 8.11, 7.69], "O54": [10.34, 6.46, 9.56], "O55": [6.0, 0.86, 5.24], "O56": [10.48, 1.89, 7.87], "O57": [2.49, 5.82, 1.98], "O58": [6.36, 3.37, 11.1], "O59": [7.77, 2.43, 1.17], "O60": [2.82, 2.29, 1.79], "O61": [9.56, 1.97, 2.91], "O62": [0.11, 10.85, 7.28], "O63": [9.08, 9.69, 2.03], "O64": [10.58, 11.65, 9.97], "O65": [0.95, 3.55, 8.92], "O66": [7.04, 0.82, 11.59], "O67": [11.23, 5.51, 2.11], "O68": [4.67, 2.54, 3.69], "O69": [4.29, 10.86, 11.42], "O70": [7.08, 10.49, 5.05], "O71": [1.66, 2.88, 11.32], "O72": [7.17, 8.11, 6.27], "Si73": [8.43, 8.43, 2.76], "Si74": [10.99, 1.27, 2.9], "Si75": [2.52, 7.44, 8.6], "Si76": [9.83, 5.47, 10.72], "Si77": [10.29, 10.69, 11.25], "Si78": [1.83, 1.63, 0.7], "Si79": [5.08, 9.95, 10.34], "Si80": [6.75, 4.14, 7.05], "Si81": [5.96, 2.37, 4.67], "Si82": [9.43, 4.84, 6.08], "Si83": [3.73, 9.78, 3.46], "Si84": [5.6, 11.08, 5.29], "Si85": [8.33, 2.94, 2.59], "Si86": [7.11, 6.62, 5.65], "Si87": [11.09, 6.58, 8.14], "Si88": [2.96, 10.51, 0.49], "Si89": [1.41, 11.43, 8.04], "Si90": [4.35, 2.66, 2.11], "Si91": [10.75, 9.39, 6.72], "Si92": [0.4, 3.38, 10.44], "Si93": [3.75, 9.9, 7.46], "Si94": [4.8, 6.82, 10.46], "Si95": [0.4, 3.55, 4.8], "Si96": [1.25, 9.54, 10.5], "Si97": [0.92, 8.83, 3.95], "Si98": [9.98, 1.26, 9.28], "Si99": [9.66, 5.68, 1.75], "Si100": [1.19, 5.85, 2.94], "Si101": [0.66, 2.57, 7.66], "Si102": [8.03, 9.31, 5.59], "Si103": [5.67, 7.51, 3.1], "Si104": [7.53, 11.69, 10.82], "Si105": [10.56, 10.31, 2.19], "Si106": [3.94, 5.63, 1.33], "Si107": [6.88, 4.48, 10.05], "Pd108": [6.57, 1.88, 0.26]}}, "gap_in_hse06_ev": 7.56, "gap_in_r2scan_ev": 6.42, "levels": [{"charges": "+1/0", "above_valence_edge_in_hse06_ev": 0.87, "below_conduction_edge_in_hse06_ev": 6.69, "above_valence_edge_in_r2scan_ev": 0.42}, {"charges": "0/−1", "above_valence_edge_in_hse06_ev": 2.73, "below_conduction_edge_in_hse06_ev": 4.83, "above_valence_edge_in_r2scan_ev": 2.19}, {"charges": "−1/−2", "above_valence_edge_in_hse06_ev": 5.12, "below_conduction_edge_in_hse06_ev": 2.44, "above_valence_edge_in_r2scan_ev": 4.41}], "vertical_levels": [{"from_charge": "+1", "to_charge": "0", "above_valence_edge_in_hse06_ev": 1.86, "below_conduction_edge_in_hse06_ev": 5.7}, {"from_charge": "0", "to_charge": "+1", "above_valence_edge_in_hse06_ev": -0.1, "below_conduction_edge_in_hse06_ev": 7.66, "notes_on_hse06": ["Here it lies within the valence band."]}, {"from_charge": "0", "to_charge": "−1", "above_valence_edge_in_hse06_ev": 3.85, "below_conduction_edge_in_hse06_ev": 3.71}, {"from_charge": "−1", "to_charge": "0", "above_valence_edge_in_hse06_ev": 1.81, "below_conduction_edge_in_hse06_ev": 5.75}, {"from_charge": "−1", "to_charge": "−2", "above_valence_edge_in_hse06_ev": 6.41, "below_conduction_edge_in_hse06_ev": 1.15}, {"from_charge": "−2", "to_charge": "−1", "above_valence_edge_in_hse06_ev": 4.0, "below_conduction_edge_in_hse06_ev": 3.57}], "u_by_charge_in_hse06_ev": {"0": 1.86, "−1": 2.39}, "states_in_hse06": [{"charge": "+1", "unpaired_electrons": 1, "carriers": "on or beside the defect", "lowest_of_the_charges_tried_at_fermi_levels": "below 0.87 eV", "formation_energy_in_r2scan_ev": 10.96, "correction_included_in_hse06_ev": 0.51, "bonds_of_the_added_Pd": "O at 1.84, O at 1.86, O at 1.86, O at 1.87 Å", "atoms_with_most_spin": [{"atom": "Pd108", "spin": 0.32}, {"atom": "O58", "spin": 0.22, "from_the_added_atom_angstrom": 1.9, "bonds": "Si at 1.68, Pd at 1.86 Å"}, {"atom": "O66", "spin": 0.17, "from_the_added_atom_angstrom": 1.9, "bonds": "Si at 1.67, Pd at 1.86 Å"}, {"atom": "O59", "spin": 0.16, "from_the_added_atom_angstrom": 1.8, "bonds": "Si at 1.69, Pd at 1.84 Å"}], "other_minima": [{"uncorrected_energy_over_this_in_hse06_ev": 0.19, "unpaired_electrons": 3}, {"uncorrected_energy_over_this_in_hse06_ev": 1.02, "unpaired_electrons": 5}, {"uncorrected_energy_over_this_in_hse06_ev": 1.06, "unpaired_electrons": 5}], "unpaired_electrons_tried_in_either_method": [1, 3, 5], "starts": {"HSE06": 9, "r²SCAN": 17}, "largest_force_ev_per_angstrom": 0.025, "relaxed_positions_of_atoms_that_moved_over_0.15_angstrom": {"O3": [10.69, 2.09, 10.7], "O8": [11.1, 9.16, 10.89], "O13": [10.47, 5.61, 7.0], "O15": [6.14, 6.59, 4.33], "O19": [5.55, 1.57, 1.47], "O35": [8.7, 10.32, 11.42], "O36": [2.55, 0.62, 12.07], "O39": [8.41, 0.98, 9.92], "O42": [0.76, 3.29, 6.34], "O56": [10.36, 1.86, 8.11], "O57": [2.52, 5.65, 2.02], "O58": [6.09, 3.54, 11.14], "O59": [7.87, 2.94, 0.98], "O60": [3.01, 2.18, 1.76], "O61": [9.56, 1.96, 2.64], "O63": [8.99, 9.78, 2.16], "O64": [10.47, 11.52, 10.05], "O66": [7.01, 0.27, 11.96], "O71": [1.79, 3.03, 11.38], "Si77": [10.3, 10.5, 11.29], "Si98": [10.0, 1.2, 9.54], "Si104": [7.59, 11.4, 11.01], "Pd108": [6.8, 1.74, 0.09]}}, {"charge": "0", "unpaired_electrons": 2, "carriers": "on or beside the defect", "lowest_of_the_charges_tried_at_fermi_levels": "above 0.87 eV and below 2.73 eV", "formation_energy_in_r2scan_ev": 11.38, "bonds_of_the_added_Pd": "O at 1.86, O at 1.87, O at 1.89, O at 1.90 Å", "atoms_with_most_spin": [{"atom": "Pd108", "spin": 0.89}, {"atom": "O66", "spin": 0.31, "from_the_added_atom_angstrom": 1.9, "bonds": "Si at 1.63, Pd at 1.90 Å"}, {"atom": "O58", "spin": 0.26, "from_the_added_atom_angstrom": 1.9, "bonds": "Si at 1.62, Pd at 1.86 Å"}, {"atom": "O19", "spin": 0.25, "from_the_added_atom_angstrom": 1.9, "bonds": "Si at 1.64, Pd at 1.89 Å"}], "other_minima": [{"uncorrected_energy_over_this_in_hse06_ev": 0.0, "unpaired_electrons": 0}, {"uncorrected_energy_over_this_in_hse06_ev": 0.89, "unpaired_electrons": 4}], "unpaired_electrons_tried_in_either_method": [0, 2, 4], "starts": {"HSE06": 3, "r²SCAN": 23}, "largest_force_ev_per_angstrom": 0.015, "relaxed_positions_of_atoms_that_moved_over_0.15_angstrom": {"O6": [4.54, 8.38, 3.57], "O13": [10.43, 5.5, 7.3], "O18": [0.18, 9.51, 2.62], "O19": [5.31, 1.39, 1.71], "O20": [6.52, 10.54, 10.04], "O22": [8.84, 4.68, 2.64], "O24": [0.05, 2.27, 3.92], "O27": [5.1, 6.36, 1.99], "O28": [6.37, 4.06, 8.62], "O31": [6.08, 5.75, 10.55], "O34": [4.42, 3.95, 1.45], "O35": [8.71, 10.48, 11.32], "O37": [7.24, 2.89, 3.92], "O40": [8.26, 4.0, 6.85], "O41": [9.32, 7.2, 2.32], "O42": [0.87, 3.22, 6.23], "O46": [10.18, 4.11, 5.1], "O47": [10.38, 11.59, 3.26], "O48": [3.1, 8.37, 7.39], "O49": [6.86, 8.26, 2.31], "O50": [8.56, 4.96, 10.02], "O51": [8.61, 6.2, 5.53], "O54": [10.52, 6.6, 9.68], "O57": [2.53, 5.73, 2.1], "O58": [7.0, 3.04, 10.74], "O59": [7.25, 3.31, 1.28], "O60": [2.76, 2.08, 1.88], "O61": [9.3, 2.09, 2.45], "O66": [6.94, 0.42, 11.66], "O68": [4.57, 2.73, 3.81], "O70": [7.11, 10.64, 5.11], "O72": [7.1, 8.24, 6.3], "Si74": [10.74, 1.41, 2.71], "Si80": [6.67, 4.26, 7.07], "Si82": [9.38, 4.95, 6.21], "Si85": [8.16, 3.23, 2.63], "Si90": [4.27, 2.55, 2.23], "Si95": [0.25, 3.61, 4.8], "Si104": [7.55, 11.49, 10.8], "Si106": [3.93, 5.48, 1.35], "Pd108": [6.61, 1.79, 0.4]}}, {"charge": "−1", "unpaired_electrons": 1, "carriers": "on or beside the defect", "lowest_of_the_charges_tried_at_fermi_levels": "above 2.73 eV and below 5.12 eV", "formation_energy_in_r2scan_ev": 13.57, "correction_included_in_hse06_ev": 0.32, "bonds_of_the_added_Pd": "O at 1.88, O at 1.89, O at 1.94, O at 1.95 Å", "atoms_with_most_spin": [{"atom": "Pd108", "spin": 0.6}, {"atom": "O58", "spin": 0.19, "from_the_added_atom_angstrom": 1.9, "bonds": "Si at 1.60, Pd at 1.89 Å"}, {"atom": "O19", "spin": 0.18, "from_the_added_atom_angstrom": 1.9, "bonds": "Si at 1.61, Pd at 1.88 Å"}], "other_minima": [{"uncorrected_energy_over_this_in_hse06_ev": 0.66, "unpaired_electrons": 3}], "unpaired_electrons_tried_in_either_method": [1, 3], "starts": {"HSE06": 2, "r²SCAN": 26}, "largest_force_ev_per_angstrom": 0.021, "relaxed_positions_of_atoms_that_moved_over_0.15_angstrom": {"O1": [2.14, 9.82, 11.92], "O5": [6.0, 3.27, 5.93], "O6": [4.57, 8.58, 3.86], "O7": [4.48, 11.11, 4.2], "O8": [11.2, 9.25, 10.91], "O9": [0.85, 7.29, 3.89], "O11": [3.84, 6.17, 11.81], "O12": [5.05, 10.17, 6.56], "O13": [10.47, 5.7, 6.95], "O15": [6.26, 6.63, 4.08], "O17": [3.77, 6.48, 9.22], "O18": [0.16, 9.49, 2.63], "O19": [8.0, 1.61, 1.66], "O20": [6.63, 10.41, 10.0], "O22": [8.59, 4.37, 2.12], "O24": [0.5, 2.08, 4.25], "O25": [6.33, 5.73, 6.56], "O26": [2.68, 10.92, 7.13], "O27": [4.76, 6.99, 1.86], "O28": [6.37, 4.02, 8.48], "O30": [-0.04, 9.28, 5.28], "O31": [6.04, 5.73, 10.42], "O34": [3.98, 4.57, 2.31], "O35": [8.82, 10.42, 11.22], "O36": [2.77, 0.6, 11.97], "O37": [7.69, 2.7, 3.99], "O38": [1.14, 1.53, 1.8], "O39": [8.5, 0.73, 9.3], "O40": [8.37, 4.04, 6.86], "O41": [8.87, 7.04, 2.22], "O44": [3.52, 10.17, 1.98], "O45": [5.19, 8.21, 10.69], "O47": [10.5, 11.65, 3.24], "O48": [3.15, 8.35, 7.45], "O49": [6.77, 8.57, 2.39], "O51": [8.55, 5.98, 5.17], "O54": [10.23, 6.36, 9.46], "O57": [2.14, 6.25, 1.91], "O58": [6.23, 3.0, 10.68], "O59": [6.05, 3.4, 1.26], "O60": [3.6, 2.25, 1.28], "O61": [10.12, 2.44, 2.64], "O64": [10.73, 11.62, 9.99], "O66": [7.16, 0.41, 11.57], "O67": [10.98, 5.53, 2.2], "O68": [5.04, 2.51, 3.55], "O69": [4.53, 10.68, 11.52], "Si74": [11.28, 1.38, 2.91], "Si78": [2.26, 1.65, 0.64], "Si79": [5.19, 9.8, 10.34], "Si81": [6.23, 2.34, 4.63], "Si85": [8.53, 2.81, 2.59], "Si86": [7.08, 6.63, 5.47], "Si88": [3.14, 10.52, 0.47], "Si90": [4.71, 3.15, 2.08], "Si94": [4.73, 6.65, 10.54], "Si96": [1.41, 9.54, 10.51], "Si99": [9.46, 5.65, 1.66], "Si100": [0.95, 5.96, 2.96], "Si103": [5.59, 7.67, 3.03], "Si104": [7.64, 11.44, 10.75], "Si106": [3.65, 5.88, 1.46], "Si107": [6.78, 4.34, 10.01], "Pd108": [6.67, 1.79, 0.34]}}, {"charge": "−2", "unpaired_electrons": 0, "carriers": "on or beside the defect", "lowest_of_the_charges_tried_at_fermi_levels": "above 5.12 eV", "formation_energy_in_r2scan_ev": 17.98, "correction_included_in_hse06_ev": 1.43, "bonds_of_the_added_Pd": "O at 1.97, O at 1.97, O at 2.00, O at 2.00 Å", "other_minima": [{"uncorrected_energy_over_this_in_hse06_ev": 0.58, "unpaired_electrons": 2}], "unpaired_electrons_tried_in_either_method": [0, 2], "starts": {"HSE06": 2, "r²SCAN": 22}, "largest_force_ev_per_angstrom": 0.022, "relaxed_positions_of_atoms_that_moved_over_0.15_angstrom": {"O5": [5.84, 3.27, 6.18], "O6": [4.53, 8.31, 3.56], "O7": [4.61, 10.86, 4.11], "O9": [1.01, 7.28, 3.66], "O12": [5.06, 10.22, 6.56], "O13": [10.48, 5.51, 7.36], "O15": [6.28, 6.57, 4.41], "O17": [3.93, 6.6, 9.23], "O18": [0.14, 9.57, 2.62], "O19": [5.26, 1.27, 1.74], "O20": [6.54, 10.51, 9.94], "O22": [8.87, 4.68, 2.65], "O24": [-0.04, 2.28, 3.91], "O27": [5.11, 6.22, 2.1], "O28": [6.46, 3.92, 8.75], "O31": [6.14, 5.73, 10.53], "O34": [4.22, 3.87, 1.42], "O35": [8.67, 10.54, 11.28], "O37": [7.36, 2.89, 4.09], "O40": [8.31, 3.96, 6.94], "O41": [9.37, 7.18, 2.3], "O42": [0.9, 3.21, 6.21], "O46": [10.21, 4.15, 5.16], "O47": [10.26, 11.63, 3.23], "O48": [3.17, 8.35, 7.38], "O49": [6.87, 8.12, 2.37], "O50": [8.61, 5.28, 9.78], "O51": [8.6, 6.18, 5.63], "O54": [10.71, 6.67, 9.74], "O58": [7.68, 3.34, 11.03], "O59": [6.87, 3.48, 1.58], "O60": [2.74, 2.01, 1.99], "O61": [9.24, 2.16, 2.38], "O63": [8.94, 9.72, 2.06], "O66": [6.81, 0.54, 11.44], "O68": [4.66, 2.8, 3.81], "O72": [7.08, 8.2, 6.36], "Si74": [10.65, 1.45, 2.67], "Si75": [2.67, 7.4, 8.62], "Si76": [9.93, 5.59, 10.66], "Si80": [6.71, 4.17, 7.2], "Si82": [9.4, 4.94, 6.29], "Si85": [8.03, 3.27, 2.62], "Si86": [7.06, 6.68, 5.81], "Si87": [11.24, 6.63, 8.22], "Si90": [4.33, 2.45, 2.22], "Si94": [4.87, 6.72, 10.57], "Si95": [0.24, 3.61, 4.79], "Si103": [5.69, 7.3, 3.1], "Si105": [10.39, 10.42, 2.17], "Si106": [3.92, 5.42, 1.37], "Si107": [7.18, 4.51, 10.12], "Pd108": [6.62, 1.92, 0.42]}}], "notes_on_the_results": {"warnings": ["HSE06 often shares a hole between two O in silica, as at five of our six sites of Al there, where spin resonance finds it on one."]}}